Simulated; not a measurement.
{"formula": "WO3", "space_group": "Pbcn", "property": "point defect", "of": {"defect": "Nb on W's site"}, "method": {"name": "HSE06 supercell at one k-point, with the atoms held where r²SCAN left them after a search in PBEsol, and corrected for its size", "program": "VASP 6.6.1, with our DFT code for the band gap and the permittivities, and pydefect 0.10.1 for the correction", "known_error": "Only two deep acceptors' levels were checked, which were 0.06 and 0.13 eV deeper than measured."}, "notes": ["Charges from +3 to −1 were calculated, in a supercell of 64 atoms whose images lie 10.5 Å apart. There, at one mean-value k-point, away from Γ, VASP relaxed 14 defect structures with PBEsol, and then, with r²SCAN, the best at each charge that the defect held. A relaxation stops, often at its first step in the second functional, once it is predicted to gain under 4 meV more in the first or 8 meV in the second, and that gain is counted. One that runs out of steps may have up to 50 meV left. The size correction (after Kumagai and Oba) uses a static permittivity of 11 to over 200 by axis.", "Where Nb has a partly filled d or f shell, its levels are less sure, since its structures and spins are r²SCAN's, and a hybrid too can misplace such a shell.", "Only the nearest neighbours are listed, so longer bonds may be left out.", "In such a compound of W, HSE06's gap may be too wide as well as too narrow, and the levels' depths err with it.", "The remaining notes are on the crystal's structure and ground state.", "A measured crystal that otherwise matches it is reported with a distortion to a lower symmetry, which the calculated one lacks.", "The gap in r²SCAN is typically 20 to 30% too narrow, by our tests."], "caution": "Some of these results are doubtful; see the notes after them.", "structure": {"cell": {"a": 7.338, "b": 7.769, "c": 7.58}, "sites": [["W", "8d", 0.2482, 0.2181, 0.0279], ["O", "8d", 0.0004, 0.2206, 0.9655], ["O", "8d", 0.2144, 0.2424, 0.2594], ["O", "8d", 0.2181, 0.4948, 0.0122]], "relaxed_in": "r²SCAN", "starting_structure": "a calculated one from the Materials Project"}, "values": {"host_band_gap_eV": 2.88, "stable_charges": null, "transition_levels": [{"charges": "+2/-1", "above_valence_band_eV": null, "below_conduction_band_eV": null}]}, "ground_state": {"method": "r²SCAN", "program": "our DFT code", "energy_above_hull_meV_per_atom": 0, "magnetic_order": "none"}, "notes_on_the_results": {"notes": ["VASP then ran HSE06 on five of the defect's structures and on the perfect cell, with the atoms held. Those are the states that were stable in r²SCAN or might become so, and the hybrid hasn't tested any other charge. The valence-band top is the perfect cell's highest level, moved by r²SCAN's step from its k-point to the true top, and the gap of 2.9 eV is HSE06's by our DFT code. These values leave out spin–orbit coupling, which narrows the ground state's gap by 0.07 eV.", "The study in r²SCAN has these doubts. The closed shell at a charge of +1 came out unstable beside a stable open one, from whose structure it wasn't started. So a lower form or spin of it may have been missed, and its energy and levels aren't settled. The hybrid ran only on its structures, so a level beside a charge of +1 isn't settled here either.", "As the Fermi level rises through the gap, the defect's charge seems to go from +2 to −1. (+2/−1) isn't settled, and came out 1.18 eV above the valence-band top and 1.70 eV below the conduction-band bottom. It takes more than one electron at once (negative U), and there the charge +1 lies 0.63 eV higher and 0 lies 0.61 eV higher.", "Counting from the valence-band top, the study from r²SCAN's energies, in the same gap, has (+2/−1) at 1.06 eV. Not all of that study's levels are settled.", "At a charge of −1, it has 6 O at 1.83 to 2.23 Å, where W had 6 O at 1.76 to 2.16 Å. At a charge of +2, with one unpaired electron and 91% of the atoms' spin on two O, it has 6 O at 1.86 to 2.20 Å, where W had 5 O at 1.76 to 2.08 Å, and lies 0.5 Å off the site, and one O atom has moved 1.4 Å off its site.", "At a charge of +2, HSE06 leaves a force of 1.6 eV/Å, net of any in the perfect cell, on an atom, so that state might gain up to some tenths of an eV by relaxing."]}, "run_times": {"this_property": ["Our DFT code, HSE06 single point (32 atoms, 3×3×3 k-mesh): 70 s on 16 vCPUs (AMD EPYC).", "Our DFT code, r²SCAN single point with band energies (32 atoms, 54 k-points, bands at 4 k-points): 9 s on 16 vCPUs (AMD EPYC).", "Our DFT code, r²SCAN DFPT Γ-point phonons, permittivity and Born charges with their ground state (32 atoms, 36 k-points, further k-points of its own for the field's response): 3.5 min on 16 vCPUs (AMD EPYC).", "Our DFT code, r²SCAN DFPT Γ-point phonons with their ground state (32 atoms, 128 k-points): 3.9 min on 16 vCPUs (AMD EPYC).", "pydefect, finite-size charge corrections, 27 runs: 2 to 4 s each on 4 vCPUs, summing to 79 s.", "Its runs, timed or not, include those on the perfect crystal, and the semilocal search for the defect's structures."]}}